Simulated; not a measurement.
{"formula": "Ti6IrSn", "space_group": "Pm-3", "property": "altermagnetism and spin splitting", "method": {"name": "r²SCAN", "program": "dft", "known_error": "Its classing of a given order agreed with a second analysis for all 137 antiferromagnets in our tests, so it is as sure as the calculated order and structure."}, "notes": ["In the calculated order, spins are parallel out to 2.42 Å, and opposed in all of the Ti–Ti pairs at 2.69 Å and in half at 3.13 Å. The real crystal's pattern can be another.", "The values leave out spin–orbit coupling."], "caution": "The crystal's structure or ground state is in some doubt; see the notes after the results.", "structure": {"cell": {"a": 5.106}, "sites": [["Ti", "6f", 0.2367, 0, 0.5], ["Ir", "1a", 0, 0, 0], ["Sn", "1b", 0.5, 0.5, 0.5]], "relaxed_in": "r²SCAN", "starting_structure": "a calculated one from the Open Quantum Materials Database"}, "values": {"is_altermagnet": false, "largest_spin_moment_within_a_sphere_μB": 0.19}, "ground_state": {"method": "r²SCAN", "program": "dft", "energy_above_hull_meV_per_atom": 36, "magnetic_order": "antiferromagnetic", "kind_of_order_is_decided_in_this_method": false}, "notes_on_the_results": {"notes": ["It isn't an altermagnet, since a translation takes one spin's atoms to the other's, which makes the two spins' bands the same at every k-point. None of the orders that were searched is one.", "The remaining notes are on the crystal's structure and ground state.", "The magnetic order is undecided, since the lowest states are too close to rank with confidence. DFT often gives a metal weak moments that the real one lacks, so this one's may not be real."]}}